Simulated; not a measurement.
{"formula": "Hf3Zr3ZnSb2", "space_group": "P-62m", "property": "Mössbauer parameters", "of": {"nucleus": "121Sb"}, "method": {"name": "r²SCAN", "program": "dft", "known_error": "In our tests its isomer shifts missed 16 measured ones by 0.5 mm/s on average, and its quadrupole couplings missed 83 measured ones of various elements, three of them Sb's, by 10% in the median."}, "notes": ["The parameters are for atoms at rest. Velocities are for the γ ray of 37.13 keV. The coupling is eQVzz, for the ground level's tabulated quadrupole moment Q of −543 mb (Stone, IAEA, INDC(NDS)-0833, 2021).", "The isomer shift is against InSb, from the density at the nucleus by a straight line that is fitted to the measured shifts of 16 sites. In our tests that line put InSb itself at +0.47 mm/s, and not at zero. How well it ranks similar crystals hasn't been tested.", "Spin–orbit coupling is left out, which can move the gradients at and beside Hf and Sb. In our tests it moved some heavy elements' by next to nothing, and Bi's in Bi₂Se₃ by over half."], "values": {"sites": {"Sb": {"isomer_shift_mm_per_s": 2.28, "quadrupole_coupling_mm_per_s": -0.97, "Vzz_1e21_V_per_m2": 2.21, "asymmetry": 0, "Vzz_axis": "along c"}}}, "structure": {"cell": {"a": 7.617, "c": 3.842}, "sites": [["Hf", "3f", 0.2408, 0, 0], ["Zr", "3g", 0.5963, 0, 0.5], ["Zn", "1b", 0, 0, 0.5], ["Sb", "2c", "1/3", "2/3", 0]], "relaxed_in": "r²SCAN", "starting_structure": "a calculated one from the Open Quantum Materials Database"}, "ground_state": {"method": "r²SCAN", "program": "dft", "energy_above_hull_meV_per_atom": 0, "magnetic_order": "none"}, "notes_on_the_results": {"notes": ["By Löwdin's projections, Sb's valence shell holds 1.45 s and 3.76 p electrons, of which the p orbital along the axis of Vzz holds 1.23 electrons, and the two across it 1.27 each on average. These counts move charge from anions to cations, so they compare only between sites with like neighbours, and to about 0.03 electron. In our tests an imbalance of under 0.2 electron followed the gradient poorly. In a few test crystals an s electron was worth about −19 mm/s of shift, and a p electron +1."]}, "run_times": {"this_property": ["r²SCAN single point with electric field gradients (9 atoms, 2,541 k-points): 34 s on 16 vCPUs (AMD EPYC).", "r²SCAN single point with electric field gradients (9 atoms, 1,377 k-points): 64 s on 4 vCPUs (AMD EPYC).", "r²SCAN single point (9 atoms, 637 k-points): 51 s on 4 vCPUs (AMD EPYC).", "Together these used 17 vCPU-minutes."]}}